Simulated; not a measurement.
{"formula": "Sr2Pt4Sb3As", "space_group": "P-4m2", "property": "electric field gradients and quadrupole couplings", "method": {"name": "r²SCAN", "program": "dft", "known_error": "In our tests on 74 crystals, 83 quadrupole couplings of various elements lay typically 10% from the measured ones, and within 25% four times in five, though small ones can be far off."}, "notes": ["The gradients are for atoms at rest. Vzz is the tensor's principal value of largest size. A coupling is the size of eQVzz/h, for the isotope's tabulated quadrupole moment Q (Stone, IAEA, INDC(NDS)-0833, 2021). A site's number counts its element's sites in the structure's order.", "Spin–orbit coupling is left out, which can move the gradients at and beside Pt and Sb. In our tests it moved some heavy elements' by next to nothing, and Bi's in Bi₂Se₃ by over half."], "caution": "Some of these results are doubtful; see the notes after them.", "structure": {"cell": {"a": 4.656, "c": 10.427}, "sites": [["Sr", "2g", 0, 0.5, 0.2499], ["Pt", "1a", 0, 0, 0], ["Pt", "1b", 0.5, 0.5, 0], ["Pt", "2g", 0, 0.5, 0.6172], ["Sb", "1c", 0.5, 0.5, 0.5], ["Sb", "2g", 0, 0.5, 0.8699], ["As", "1d", 0, 0, 0.5]], "relaxed_in": "r²SCAN", "starting_structure": "a calculated one from the Alexandria database"}, "values": {"sites": {"Sr": {"Vzz_1e21_V_per_m2": -0.26, "asymmetry": 0.16, "isotope": "87Sr", "quadrupole_coupling_size_MHz": 1.91, "highest_NQR_line_MHz": 0.317}, "Pt1": {"Vzz_1e21_V_per_m2": null}, "Pt2": {"Vzz_1e21_V_per_m2": null}, "Pt3": {"Vzz_1e21_V_per_m2": null}, "Sb1": {"Vzz_1e21_V_per_m2": -12.5, "asymmetry": 0.0, "isotope": "121Sb", "quadrupole_coupling_size_MHz": 164, "highest_NQR_line_MHz": 49.2}, "Sb2": {"Vzz_1e21_V_per_m2": 1.34, "asymmetry": 0.59, "isotope": "121Sb", "quadrupole_coupling_size_MHz": 17.6, "highest_NQR_line_MHz": 4.99}, "As": {"Vzz_1e21_V_per_m2": -9.13, "asymmetry": 0.0, "Vzz_axis": "along c", "isotope": "75As", "quadrupole_coupling_size_MHz": 68.6, "highest_NQR_line_MHz": 34.3}}}, "ground_state": {"method": "r²SCAN", "program": "dft", "energy_above_hull_meV_per_atom": 26, "magnetic_order": "none"}, "notes_on_the_results": {"notes": ["In 10²¹ V/m², Vzz comes out as −3.84 (asymmetry 0.00) at Pt1, −3.9 (asymmetry 0.00) at Pt2 and +4.35 (asymmetry 0.27) at Pt3. That isn't given as a value, since it's what is left of large parts that cancel, on which our codes have disagreed.", "By Löwdin's projections, As's p orbital along the axis of Vzz holds 1.27 electrons, and the two across it 1.10 each on average. These counts move charge from anions to cations, so they compare only between sites with like neighbours, and to about 0.03 electron. In our tests an imbalance of under 0.2 electron followed the gradient poorly.", "At Sr, Sb1 and Sb2, a coarser mesh of k-points may change the gradient by up to a quarter, or by 0.04 × 10²¹ V/m² where it is small."]}, "run_times": {"this_property": ["r²SCAN single point with electric field gradients (10 atoms, 1,800 k-points): 36 s on 16 vCPUs (AMD EPYC).", "r²SCAN single point with electric field gradients (10 atoms, 784 k-points): 61 s on 4 vCPUs (AMD EPYC).", "r²SCAN single point (10 atoms, 384 k-points): 52 s on 4 vCPUs (AMD EPYC).", "Together these used 17 vCPU-minutes."]}}